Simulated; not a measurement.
{"formula": "AgZnGaTe3", "space_group": "Cm", "property": "Seebeck coefficient against doping and temperature", "of": {"carriers": "electrons"}, "method": {"name": "Boltzmann equation at a constant relaxation time, on r²SCAN's bands with spin–orbit coupling and without rVV10", "program": "The DFT code and BoltzTraP2 26.3.1", "known_error": "In our tests on 18 doped crystals with gaps under 1 eV in r²SCAN, it missed 76 measured coefficients by 24 μV/K in the median, and nine in ten by under 100."}, "notes": ["BoltzTraP2 interpolated the bands from 600 k-points that symmetry leaves distinct, and misses further points near the edges by about 1 meV.", "The undoped values hang on the gap, and the coefficient above all on the assumption that electrons and holes have the same relaxation time. At 300 K they hold only for a perfect crystal, since a real one's defects can outnumber so few carriers.", "Each mass is that of one parabolic band with as many electrons and the same conductivity or Seebeck coefficient. Those are of the electrons alone, and count the undoped crystal's own among them.", "The values without an axis are for grains of all orientations side by side. In so low a symmetry the axes are the conductivity's principal ones, which are found anew at each doping and temperature.", "While one sign of carrier conducts, the coefficient depends on how the relaxation time changes with energy, and not on its length. The second set of values has scattering in proportion to the density of states, which in doped crystals missed measurements by more, nearly always falling short, and sometimes had the wrong sign.", "Doping only moves the Fermi level in the static crystal's bands, which is crude at 10²¹ per cm³. Phonon drag and polarons are left out, and whether the crystal can be so doped or so heated isn't calculated.", "The remaining notes are on the crystal's structure and ground state.", "r²SCAN+rVV10 puts Cu's and Ag's filled d levels too high, so such a compound's gap is typically 0.6 to 1.1 eV too narrow, and can close.", "With spin–orbit coupling a gap in r²SCAN+rVV10 is usually too narrow, so it needn't be nearer the real one than the gap without."], "caution": "Some of these results are doubtful; see the notes after them.", "structure": {"cell": {"a": 14.475, "b": 4.325, "c": 6.264, "beta": 115.54}, "sites": [["Ag", "2a", 0, 0, 0], ["Zn", "2a", 0.3327, 0, 0.3272], ["Ga", "2a", 0.6645, 0, 0.6748], ["Te", "2a", 0.1719, 0, 0.4286], ["Te", "2a", 0.4971, 0, 0.7254], ["Te", "2a", 0.8269, 0, 0.0819]], "relaxed_in": "r²SCAN+rVV10", "starting_structure": "a calculated one, made by putting other elements into a structure from the Materials Project or the Crystallography Open Database and relaxing it with the learned potential PET-OMat"}, "values": {"net_doping_per_cm3": [1e+18, 1e+19, 1e+20, 1e+21], "seebeck_coefficient_microvolt_per_K": {"300 K": [-233, -136, -69, null], "600 K": [-392, -252, -131, null], "900 K": [-197, -308, -180, null]}, "seebeck_coefficient_with_scattering_by_density_of_states_microvolt_per_K": {"300 K": [-133, 5, -17, null], "600 K": [-251, -84, -23, null], "900 K": [-222, -157, -46, null]}, "seebeck_coefficient_by_axis_microvolt_per_K": {"best conducting": {"300 K": [-242, -148, -77, null], "600 K": [-399, -273, -147, null], "900 K": [-144, -321, -201, null]}, "second": {"300 K": [-230, -130, -62, null], "600 K": [-391, -239, -115, null], "900 K": [-250, -296, -154, null]}, "third": {"300 K": [-222, -118, -52, null], "600 K": [-378, -219, -96, null], "900 K": [-334, -280, -134, null]}}, "conductivity_over_relaxation_time_1e18_per_ohm_m_s": {"300 K": [0.24, 1.7, 11, null], "600 K": [0.16, 1.4, 10, null], "900 K": [0.46, 1.2, 9.1, null]}, "conductivity_over_relaxation_time_by_axis_1e18_per_ohm_m_s": {"best conducting": {"300 K": [0.32, 2.4, 18, null], "600 K": [0.25, 2.1, 18, null], "900 K": [0.85, 2.0, 17, null]}, "second": {"300 K": [0.22, 1.5, 8.8, null], "600 K": [0.14, 1.2, 7.8, null], "900 K": [0.33, 0.92, 6.6, null]}, "third": {"300 K": [0.18, 1.1, 5.5, null], "600 K": [0.1, 0.81, 4.7, null], "900 K": [0.2, 0.59, 3.9, null]}}, "undoped_seebeck_coefficient_microvolt_per_K": {"300 K": -363, "600 K": -192, "900 K": -138}, "undoped_seebeck_coefficient_with_scattering_by_density_of_states_microvolt_per_K": {"300 K": -690, "600 K": -340, "900 K": -224}, "undoped_seebeck_coefficient_by_axis_microvolt_per_K": {"best conducting": {"300 K": -131, "600 K": -74, "900 K": -72}, "second": {"300 K": -545, "600 K": -296, "900 K": -204}, "third": {"300 K": -732, "600 K": -452, "900 K": -338}}, "undoped_conductivity_over_relaxation_time_1e18_per_ohm_m_s": {"300 K": 0.00023, "600 K": 0.05, "900 K": 0.42}, "undoped_conductivity_over_relaxation_time_by_axis_1e18_per_ohm_m_s": {"best conducting": {"300 K": 0.00036, "600 K": 0.088, "900 K": 0.8}, "second": {"300 K": 0.00019, "600 K": 0.038, "900 K": 0.29}, "third": {"300 K": 0.00014, "600 K": 0.025, "900 K": 0.17}}, "undoped_carriers_of_each_sign_per_cm3": {"300 K": 670000000000000.0, "600 K": 2.3e+17, "900 K": 2.6e+18}, "fermi_level_above_the_conduction_band_bottom_eV": {"300 K": [0.01, 0.1, 0.24, null], "600 K": [-0.08, 0.05, 0.22, null], "900 K": [-0.13, -0.03, 0.18, null]}, "conductivity_mass_in_electron_masses": {"300 K": [0.12, 0.17, 0.26, null], "600 K": [0.19, 0.21, 0.28, null], "900 K": [0.25, 0.26, 0.31, null]}, "seebeck_mass_in_electron_masses": {"300 K": [0.13, 0.25, 0.51, null], "600 K": [0.28, 0.35, 0.54, null], "900 K": [0.44, 0.46, 0.58, null]}, "highest_power_factor_over_relaxation_time_1e10_W_per_m_K2_s": {"300 K": 5.4, "600 K": 18, "900 K": 33}, "doping_at_that_power_factor_per_cm3": {"300 K": 4e+20, "600 K": 3e+20, "900 K": 3e+20}, "seebeck_coefficient_at_that_power_factor_microvolt_per_K": {"300 K": -43, "600 K": -93, "900 K": -127}, "with_a_coefficient_of_at_least_100_microvolt_per_K": {"highest_power_factor_over_relaxation_time_1e10_W_per_m_K2_s": {"300 K": 4.8, "600 K": 18}, "doping_at_that_power_factor_per_cm3": {"300 K": 4e+19, "600 K": 2e+20}, "seebeck_coefficient_at_that_power_factor_microvolt_per_K": {"300 K": -101, "600 K": -100}}, "gap_of_these_bands_eV": 0.42}, "ground_state": {"method": "r²SCAN+rVV10", "program": "dft", "energy_above_hull_meV_per_atom": 17, "magnetic_order": "none"}, "notes_on_the_results": {"notes": ["The undoped crystal's own electrons and holes change the coefficient by 10 μV/K or more up to 10¹⁸ per cm³ at 600 K and up to 10¹⁹ at 900 K, and the second set's often at heavier doping and lower temperature too. Those values hang on the gap, and on giving electrons and holes the same relaxation time. r²SCAN usually makes a gap too narrow. HSE06 gives these bands a gap of 0.83 eV.", "The bands have a gap of 0.42 eV, against a gap of 0.53 eV without spin–orbit coupling.", "Within 0.3 eV of their bottom, the conduction bands have minima at Γ (one valley), at a point near k = (1.27, 0, −0.32) (2 valleys, with one spin, 0.10 eV higher) and at a point near k = (0.67, 0, 0.32) (2 valleys, with one spin, 0.14 eV higher). Here k is in the reciprocal axes of the conventional cell. Valleys with a barrier of under 15 meV between them count as one. Where the coupling parts the spins, a valley that is named for a point may lie beside it.", "A null Seebeck coefficient at one doping is where the Fermi level would lie over 0.5 eV beyond the gap, which wasn't calculated.", "The highest power factor is sought among the dopings of 10¹⁷ to 10²¹ per cm³ that give the coefficient the carriers' own sign, and leave the Fermi level within 0.5 eV of the gap. At 300 and 600 K its coefficient is under 100 μV/K in size, so the carriers' own conduction of heat would leave a poor thermoelectric."]}, "run_times": {"this_property": ["r²SCAN single point, 2 runs (6 atoms): 7 s (48 k-points) and 25 s (192 k-points) on 4 vCPUs (Intel Xeon).", "r²SCAN single point with band energies, 2 runs (6 atoms, 135 k-points): 16 s (bands at 16 k-points) and 43 s (bands at 204 k-points) on 4 vCPUs (Intel Xeon 6975P-C).", "r²SCAN+SOC single point with band energies, 4 runs (6 atoms, 120 k-points): from 27 s (bands at 60 k-points) to 61 s (bands at 257 k-points) on 16 vCPUs (AMD EPYC), summing to 2.8 min.", "BoltzTraP2, band interpolation and Boltzmann transport (6 atoms, 8 bands, 600 irreducible k-points): 21 s on 4 vCPUs (AMD EPYC).", "BoltzTraP2, band interpolation and search for valleys (6 atoms, 8 bands, 600 irreducible k-points): 18 s on 4 vCPUs (AMD EPYC).", "Together these used 54 vCPU-minutes."]}}